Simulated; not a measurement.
{"formula": "HgSbAs", "space_group": "R3m", "property": "Seebeck coefficient against doping and temperature", "of": {"carriers": "holes"}, "method": {"name": "Boltzmann equation at a constant relaxation time, on r²SCAN's bands with spin–orbit coupling and without rVV10", "program": "The DFT code and BoltzTraP2 26.3.1", "known_error": "In our tests on six undoped semimetals at 300 K, it had the wrong sign in four, and missed the measured coefficients by 9 to 177 μV/K. In later tests with the DFT code on ScAs and WSi₂, whose bands overlap by over 1 eV, it had the right signs, and missed their small coefficients by up to 7 μV/K. Our only test on a doped crystal whose bands overlap by over 0.1 eV in r²SCAN was Cu₃SbSe₄, which is really a semiconductor, and there it missed measured coefficients by up to 340 μV/K."}, "notes": ["Each mass is that of one parabolic band with as many holes and the same conductivity or Seebeck coefficient. Those are of the holes alone, and count the undoped crystal's own among them.", "The values without an axis are for grains of all orientations side by side.", "While one sign of carrier conducts, the coefficient depends on how the relaxation time changes with energy, and not on its length. The second set of values has scattering in proportion to the density of states, which in doped crystals missed measurements by more, nearly always falling short, and sometimes had the wrong sign. Among undoped semimetals it had the measured sign in CoSi, NbP, NbAs, TaAs and ScAs, but on r²SCAN's bands not in Fe₂VAl.", "Doping only moves the Fermi level in the static crystal's bands, which is crude at 10²¹ per cm³. Phonon drag and polarons are left out, and whether the crystal can be so doped or so heated isn't calculated."], "caution": "Some of these results are doubtful; see the notes after them.", "values": {"net_doping_per_cm3": [1e+18, 1e+19, 1e+20, 1e+21], "seebeck_coefficient_microvolt_per_K": {"300 K": [-19, -19, -18, -1], "600 K": [-36, -35, -34, -4], "900 K": [-48, -48, -46, -9]}, "seebeck_coefficient_with_scattering_by_density_of_states_microvolt_per_K": {"300 K": [5, 5, 6, 4], "600 K": [14, 14, 15, 13], "900 K": [20, 20, 21, 19]}, "seebeck_coefficient_by_axis_microvolt_per_K": {"a": {"300 K": [-21, -21, -21, -3], "600 K": [-40, -40, -39, -8], "900 K": [-54, -54, -52, -15]}, "c": {"300 K": [-16, -16, -15, 1], "600 K": [-29, -29, -27, 0], "900 K": [-38, -38, -36, -3]}}, "conductivity_over_relaxation_time_1e18_per_ohm_m_s": {"300 K": [130, 130, 130, 96], "600 K": [130, 130, 130, 99], "900 K": [140, 140, 130, 100]}, "conductivity_over_relaxation_time_by_axis_1e18_per_ohm_m_s": {"a": {"300 K": [120, 110, 110, 79], "600 K": [120, 120, 110, 81], "900 K": [120, 120, 110, 85]}, "c": {"300 K": [160, 160, 160, 130], "600 K": [170, 170, 160, 130], "900 K": [170, 170, 160, 140]}}, "undoped_seebeck_coefficient_microvolt_per_K": {"300 K": -19, "600 K": -36, "900 K": -48}, "undoped_seebeck_coefficient_with_scattering_by_density_of_states_microvolt_per_K": {"300 K": 5, "600 K": 14, "900 K": 20}, "undoped_seebeck_coefficient_by_axis_microvolt_per_K": {"a": {"300 K": -21, "600 K": -40, "900 K": -54}, "c": {"300 K": -16, "600 K": -29, "900 K": -38}}, "undoped_conductivity_over_relaxation_time_1e18_per_ohm_m_s": {"300 K": 130, "600 K": 130, "900 K": 140}, "undoped_conductivity_over_relaxation_time_by_axis_1e18_per_ohm_m_s": {"a": {"300 K": 120, "600 K": 120, "900 K": 120}, "c": {"300 K": 160, "600 K": 170, "900 K": 170}}, "undoped_carriers_of_each_sign_per_cm3": {"300 K": 6.6e+20, "600 K": 6.9e+20, "900 K": 7.3e+20}, "fermi_level_below_the_valence_band_top_eV": {"300 K": [0.74, 0.74, 0.76, 0.97], "600 K": [0.75, 0.75, 0.77, 0.98], "900 K": [0.77, 0.77, 0.79, 0.98]}, "conductivity_mass_in_electron_masses": {"300 K": [0.34, 0.34, 0.34, 0.4], "600 K": [0.34, 0.34, 0.35, 0.4], "900 K": [0.35, 0.35, 0.36, 0.4]}, "seebeck_mass_in_electron_masses": {"300 K": [0.32, 0.32, 0.32, 0.38], "600 K": [0.32, 0.32, 0.33, 0.38], "900 K": [0.33, 0.33, 0.34, 0.39]}, "overlap_of_these_bands_eV": 1.16}, "structure": {"cell": {"a": 3.864, "c": 19.985}, "sites": [["Hg", "3a", 0, 0, 0], ["Sb", "3a", 0, 0, 0.4699], ["As", "3a", 0, 0, 0.2113]], "relaxed_in": "r²SCAN+rVV10", "starting_structure": "a calculated one from the Alexandria database"}, "ground_state": {"method": "r²SCAN+rVV10", "program": "dft", "energy_above_hull_meV_per_atom": 75, "magnetic_order": "none"}, "notes_on_the_results": {"notes": ["The undoped crystal's own electrons and holes change the coefficient by 10 μV/K or more up to 10²¹ per cm³ at 300 K, up to 10²¹ at 600 K and up to 10²¹ at 900 K, and the second set's often at heavier doping and lower temperature too. Those values, of which some even have their sign reversed, hang on the overlap, and on giving electrons and holes the same relaxation time. r²SCAN can close a real gap. HSE06 gives these bands no gap.", "The bands have an overlap of 1.16 eV, against an overlap of 1.01 eV without spin–orbit coupling. A narrow gap or an overlap can change much with the method, and these results with it.", "Within 0.3 eV of their top, the valence bands have maxima at a point near k = (0.04, 0.04, 0) (one valley). Here k is in the reciprocal axes of the conventional cell. Valleys with a barrier of under 15 meV between them count as one.", "BoltzTraP2 interpolated the bands from 794 k-points that symmetry leaves distinct, and misses further points in and around the overlap by about 2 meV.", "If the real crystal has a gap, even HSE06 may leave it too narrow or closed, since the structure was relaxed without one, which can move the bonds that set it.", "The undoped values hang on the overlap, and the coefficient above all on the assumption that electrons and holes have the same relaxation time. At 300, 600 and 900 K the two sets disagree even in its sign, so the bands alone don't settle it.", "No doping that was calculated gives the coefficient the carriers' own sign, so they have no power factor.", "The remaining notes are on the crystal's structure and ground state.", "The crystal's strongest bonds, judged by their lengths, formed layers before its relaxation, and now form a three-dimensional network."]}, "run_times": {"this_property": ["r²SCAN single point, 2 runs (3 atoms): 5 s (108 k-points) and 28 s (2,916 k-points) on 4 vCPUs (AMD EPYC).", "r²SCAN single point with band energies (3 atoms, 500 k-points, bands at 300 k-points): 18 s on 4 vCPUs (AMD EPYC).", "r²SCAN+SOC single point with band energies, 4 runs (3 atoms, 784 k-points): from 11 s (bands at 58 k-points) to 24 s (bands at 292 k-points) on 16 vCPUs (AMD EPYC), summing to 79 s.", "BoltzTraP2, band interpolation and Boltzmann transport (3 atoms, 12 bands, 794 irreducible k-points): 52 s on 4 vCPUs (AMD EPYC).", "BoltzTraP2, band interpolation and search for valleys (3 atoms, 12 bands, 794 irreducible k-points): 46 s on 4 vCPUs (AMD EPYC).", "Together these used 31 vCPU-minutes."]}}